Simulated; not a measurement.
{"formula": "PtCu2Zn6", "space_group": "P-3m1", "property": "Bader charges", "method": {"name": "r²SCAN, with Bader's analysis of the density", "program": "our DFT code", "known_error": "In our tests on over 100 crystals, our DFT code's and VASP's mean charges of an element differed by 0.01 e in the median, and by about 0.3 e at most, in perchlorates, where our DFT code's match a calculation with all the electrons."}, "notes": ["Sites are numbered by element in the order of the structure's list, and are given only where an element's atoms differ by 0.05 e or more.", "A Bader charge is not an oxidation state: in a salt it's usually smaller, and in an alloy it also counts how the atoms share the space.", "Our own script averages the atoms' charges, and gives any maximum of the density on a bond between two like atoms of a non-metal or metalloid to those atoms.", "Electrons between the atoms, as in an electride, count as an atom's unless the density has a maximum there.", "The values leave out spin–orbit coupling."], "structure": {"cell": {"a": 4.213, "c": 7.844}, "sites": [["Pt", "1a", 0, 0, 0], ["Cu", "2d", "1/3", "2/3", 0.2133], ["Zn", "2c", 0, 0, 0.3292], ["Zn", "2d", "1/3", "2/3", 0.5416], ["Zn", "2d", "1/3", "2/3", 0.8814]], "relaxed_in": "r²SCAN", "starting_structure": "a calculated one from the Alexandria database"}, "values": {"mean_charges_e": {"Pt": -1.04, "Cu": -0.05, "Zn": 0.19}, "charges_of_unlike_sites_e": {"Zn1": 0.19, "Zn2": -0.02, "Zn3": 0.39}, "mean_basin_volumes_Å3": {"Pt": 19.5, "Cu": 12.6, "Zn": 12.6}}, "ground_state": {"method": "r²SCAN", "program": "our DFT code", "energy_above_hull_meV_per_atom": 72, "magnetic_order": "none"}, "run_times": {"this_property": ["Our DFT code, r²SCAN single point with Bader charges (9 atoms, 972 k-points): 35 s on 4 vCPUs (AMD EPYC)."]}}